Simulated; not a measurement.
{"series": "A molecule breaks one of a surface atom's bonds (the etchant: HF; the proton's relay: none; the surface: Si(100)-(2×1), with one H on each dimer atom; the site: 1; the bond: to *Si (a back bond); the atom's end groups: F; the atom's bonds to the solid: 3)", "what_changes": "the strain, in %", "about": "These values are gathered from the members' own records, and the series may have further members that aren't given here. A pair of members is compared in the methods that have both. The methods disagree on it if two put it in opposite orders, each by more than any stated margin, and it's otherwise too close to tell if one is within that margin. Signs are counted likewise. A percentage is null where the mean size is within the margin. Agreement between methods doesn't show that they're right.", "quantities": [{"quantity": "the barrier from the lowest earlier minimum on the surface to the saddle, in eV", "methods_and_checks": ["Plane-wave PAW DFT on slabs in VASP 6.6.1, with no zero-point terms. A learned potential proposed the structures, r²SCAN+rVV10 converged them, and any other method is a single point on those. Where 17 saddles from the same search were set against experiments, mostly for small molecules on silicon and metals, r²SCAN+rVV10's energy from the gas was off by 0.38 eV on average (70% of their mean size), and too low in 16. Against seven measured activation energies of eliminations from silanes, halodisilanes and germanes in the gas, r²SCAN+rVV10 with zero-point terms was off by 0.18 eV on average (8%), and missed our mark on the changes between like reactions (0.28 eV off, or about 100% of their mean size). On those molecules ωB97M-V (7%) and CCSD(T) (5%) met our marks. The highest step of one atom's removal didn't predict the measured activation energies of eight whole etches of Si and SiO₂, and missed our mark. Three of those, all by halogens or their atoms, had a stage for which no path to a stable product was found, and the other five were off by 0.8 eV on average (about 80%). These checks, and any counts of repeated searches, are from calculations in our DFT code, another code. The quickest 26 of 28 steps that were searched afresh in both codes had the same sort of outcome, though in one a search found only a part of the path. Their r²SCAN+rVV10 barriers and other energies differed by a mean 0.018 eV (under 2%), and by at most 0.05 eV but for two reaction energies (0.13 and 0.28 eV), whose searches probably found different products. The other 2 weren't compared. RPBE has no dispersion term, so can put a state that dispersion binds, as it does a large adsorbed molecule, far too high. The methods' agreement is therefore also counted without it. A value “on a cluster” is a hybrid's on the slab, corrected to the named method on a cluster that is cut from it, and so isn't independent of that hybrid's."], "members": [{"member": "-2", "note": "Its own record lists a doubt.", "r²SCAN+rVV10": 1.59, "HSE06-D3(BJ)": 1.76, "rev-vdW-DF2": 1.52, "RPBE": 1.6, "ωB97M-V on a cluster": 1.82}, {"member": "2", "note": "Its own record lists a doubt.", "r²SCAN+rVV10": 1.53, "HSE06-D3(BJ)": 1.67, "rev-vdW-DF2": 1.47, "RPBE": 1.55, "ωB97M-V on a cluster": 1.71}], "agreement": {"margin": 0.03, "all methods but RPBE and ωB97M-V on a cluster": {"on_each_member's_sign": {"agree": 2, "disagree": 0}, "on_each_pair's_order": {"agree": 1, "disagree": 0}}, "all methods": {"on_each_member's_sign": {"agree": 2, "disagree": 0}, "on_each_pair's_order": {"agree": 1, "disagree": 0}}, "HSE06-D3(BJ) against r²SCAN+rVV10": {"on_each_member's_sign": {"agree": 2, "disagree": 0}, "on_each_pair's_order": {"agree": 1, "disagree": 0}, "mean_difference": 0.155, "mean_absolute_difference_as_percent_of_the_mean_size": 9.9, "mean_absolute_difference_in_changes_between_members_as_percent_of_their_mean_size": 50.0}, "rev-vdW-DF2 against r²SCAN+rVV10": {"on_each_member's_sign": {"agree": 2, "disagree": 0}, "on_each_pair's_order": {"agree": 1, "disagree": 0}, "mean_difference": -0.065, "mean_absolute_difference_as_percent_of_the_mean_size": 4.2, "mean_absolute_difference_in_changes_between_members_as_percent_of_their_mean_size": 16.7}, "RPBE against r²SCAN+rVV10": {"on_each_member's_sign": {"agree": 2, "disagree": 0}, "on_each_pair's_order": {"agree": 1, "disagree": 0}, "mean_difference": 0.015, "mean_absolute_difference_as_percent_of_the_mean_size": 1.0, "mean_absolute_difference_in_changes_between_members_as_percent_of_their_mean_size": 16.7}, "ωB97M-V on a cluster against r²SCAN+rVV10": {"on_each_member's_sign": {"agree": 2, "disagree": 0}, "on_each_pair's_order": {"agree": 1, "disagree": 0}, "mean_difference": 0.205, "mean_absolute_difference_as_percent_of_the_mean_size": 13.1, "mean_absolute_difference_in_changes_between_members_as_percent_of_their_mean_size": 83.3}}}, {"quantity": "the largest rise on the whole way from the reactants to the products, any desorption included, in eV", "methods_and_checks": ["Plane-wave PAW DFT on slabs in VASP 6.6.1, with no zero-point terms. A learned potential proposed the structures, r²SCAN+rVV10 converged them, and any other method is a single point on those. Where 17 saddles from the same search were set against experiments, mostly for small molecules on silicon and metals, r²SCAN+rVV10's energy from the gas was off by 0.38 eV on average (70% of their mean size), and too low in 16. Against seven measured activation energies of eliminations from silanes, halodisilanes and germanes in the gas, r²SCAN+rVV10 with zero-point terms was off by 0.18 eV on average (8%), and missed our mark on the changes between like reactions (0.28 eV off, or about 100% of their mean size). On those molecules ωB97M-V (7%) and CCSD(T) (5%) met our marks. The highest step of one atom's removal didn't predict the measured activation energies of eight whole etches of Si and SiO₂, and missed our mark. Three of those, all by halogens or their atoms, had a stage for which no path to a stable product was found, and the other five were off by 0.8 eV on average (about 80%). These checks, and any counts of repeated searches, are from calculations in our DFT code, another code. The quickest 26 of 28 steps that were searched afresh in both codes had the same sort of outcome, though in one a search found only a part of the path. Their r²SCAN+rVV10 barriers and other energies differed by a mean 0.018 eV (under 2%), and by at most 0.05 eV but for two reaction energies (0.13 and 0.28 eV), whose searches probably found different products. The other 2 weren't compared. RPBE has no dispersion term, so can put a state that dispersion binds, as it does a large adsorbed molecule, far too high. The methods' agreement is therefore also counted without it. A value “on a cluster” is a hybrid's on the slab, corrected to the named method on a cluster that is cut from it, and so isn't independent of that hybrid's."], "members": [{"member": "-2", "note": "Its own record lists a doubt.", "r²SCAN+rVV10": 1.59, "HSE06-D3(BJ)": 1.76, "rev-vdW-DF2": 1.52, "RPBE": 1.6, "ωB97M-V on a cluster": 1.82}, {"member": "2", "note": "Its own record lists a doubt.", "r²SCAN+rVV10": 1.53, "HSE06-D3(BJ)": 1.67, "rev-vdW-DF2": 1.47, "RPBE": 1.55, "ωB97M-V on a cluster": 1.71}], "agreement": {"margin": 0.03, "all methods but RPBE and ωB97M-V on a cluster": {"on_each_member's_sign": {"agree": 2, "disagree": 0}, "on_each_pair's_order": {"agree": 1, "disagree": 0}}, "all methods": {"on_each_member's_sign": {"agree": 2, "disagree": 0}, "on_each_pair's_order": {"agree": 1, "disagree": 0}}, "HSE06-D3(BJ) against r²SCAN+rVV10": {"on_each_member's_sign": {"agree": 2, "disagree": 0}, "on_each_pair's_order": {"agree": 1, "disagree": 0}, "mean_difference": 0.155, "mean_absolute_difference_as_percent_of_the_mean_size": 9.9, "mean_absolute_difference_in_changes_between_members_as_percent_of_their_mean_size": 50.0}, "rev-vdW-DF2 against r²SCAN+rVV10": {"on_each_member's_sign": {"agree": 2, "disagree": 0}, "on_each_pair's_order": {"agree": 1, "disagree": 0}, "mean_difference": -0.065, "mean_absolute_difference_as_percent_of_the_mean_size": 4.2, "mean_absolute_difference_in_changes_between_members_as_percent_of_their_mean_size": 16.7}, "RPBE against r²SCAN+rVV10": {"on_each_member's_sign": {"agree": 2, "disagree": 0}, "on_each_pair's_order": {"agree": 1, "disagree": 0}, "mean_difference": 0.015, "mean_absolute_difference_as_percent_of_the_mean_size": 1.0, "mean_absolute_difference_in_changes_between_members_as_percent_of_their_mean_size": 16.7}, "ωB97M-V on a cluster against r²SCAN+rVV10": {"on_each_member's_sign": {"agree": 2, "disagree": 0}, "on_each_pair's_order": {"agree": 1, "disagree": 0}, "mean_difference": 0.205, "mean_absolute_difference_as_percent_of_the_mean_size": 13.1, "mean_absolute_difference_in_changes_between_members_as_percent_of_their_mean_size": 83.3}}}, {"quantity": "the saddle's energy from the gas, in eV", "methods_and_checks": ["Plane-wave PAW DFT on slabs in VASP 6.6.1, with no zero-point terms. A learned potential proposed the structures, r²SCAN+rVV10 converged them, and any other method is a single point on those. Where 17 saddles from the same search were set against experiments, mostly for small molecules on silicon and metals, r²SCAN+rVV10's energy from the gas was off by 0.38 eV on average (70% of their mean size), and too low in 16. Against seven measured activation energies of eliminations from silanes, halodisilanes and germanes in the gas, r²SCAN+rVV10 with zero-point terms was off by 0.18 eV on average (8%), and missed our mark on the changes between like reactions (0.28 eV off, or about 100% of their mean size). On those molecules ωB97M-V (7%) and CCSD(T) (5%) met our marks. The highest step of one atom's removal didn't predict the measured activation energies of eight whole etches of Si and SiO₂, and missed our mark. Three of those, all by halogens or their atoms, had a stage for which no path to a stable product was found, and the other five were off by 0.8 eV on average (about 80%). These checks, and any counts of repeated searches, are from calculations in our DFT code, another code. The quickest 26 of 28 steps that were searched afresh in both codes had the same sort of outcome, though in one a search found only a part of the path. Their r²SCAN+rVV10 barriers and other energies differed by a mean 0.018 eV (under 2%), and by at most 0.05 eV but for two reaction energies (0.13 and 0.28 eV), whose searches probably found different products. The other 2 weren't compared. RPBE has no dispersion term, so can put a state that dispersion binds, as it does a large adsorbed molecule, far too high. The methods' agreement is therefore also counted without it. A value “on a cluster” is a hybrid's on the slab, corrected to the named method on a cluster that is cut from it, and so isn't independent of that hybrid's."], "members": [{"member": "-2", "note": "Its own record lists a doubt.", "r²SCAN+rVV10": 1.2, "HSE06-D3(BJ)": 1.44, "rev-vdW-DF2": 1.17, "RPBE": 1.56, "ωB97M-V on a cluster": 1.48}, {"member": "2", "note": "Its own record lists a doubt.", "r²SCAN+rVV10": 1.13, "HSE06-D3(BJ)": 1.34, "rev-vdW-DF2": 1.1, "RPBE": 1.46, "ωB97M-V on a cluster": 1.36}], "agreement": {"margin": 0.03, "all methods but RPBE and ωB97M-V on a cluster": {"on_each_member's_sign": {"agree": 2, "disagree": 0}, "on_each_pair's_order": {"agree": 1, "disagree": 0}}, "all methods": {"on_each_member's_sign": {"agree": 2, "disagree": 0}, "on_each_pair's_order": {"agree": 1, "disagree": 0}}, "HSE06-D3(BJ) against r²SCAN+rVV10": {"on_each_member's_sign": {"agree": 2, "disagree": 0}, "on_each_pair's_order": {"agree": 1, "disagree": 0}, "mean_difference": 0.225, "mean_absolute_difference_as_percent_of_the_mean_size": 19.3, "mean_absolute_difference_in_changes_between_members_as_percent_of_their_mean_size": 42.9}, "rev-vdW-DF2 against r²SCAN+rVV10": {"on_each_member's_sign": {"agree": 2, "disagree": 0}, "on_each_pair's_order": {"agree": 1, "disagree": 0}, "mean_difference": -0.03, "mean_absolute_difference_as_percent_of_the_mean_size": 2.6, "mean_absolute_difference_in_changes_between_members_as_percent_of_their_mean_size": 0.0}, "RPBE against r²SCAN+rVV10": {"on_each_member's_sign": {"agree": 2, "disagree": 0}, "on_each_pair's_order": {"agree": 1, "disagree": 0}, "mean_difference": 0.345, "mean_absolute_difference_as_percent_of_the_mean_size": 29.6, "mean_absolute_difference_in_changes_between_members_as_percent_of_their_mean_size": 42.9}, "ωB97M-V on a cluster against r²SCAN+rVV10": {"on_each_member's_sign": {"agree": 2, "disagree": 0}, "on_each_pair's_order": {"agree": 1, "disagree": 0}, "mean_difference": 0.255, "mean_absolute_difference_as_percent_of_the_mean_size": 21.9, "mean_absolute_difference_in_changes_between_members_as_percent_of_their_mean_size": 71.4}}}, {"quantity": "the adsorption energy, in eV", "methods_and_checks": ["Plane-wave PAW DFT on slabs in VASP 6.6.1, with no zero-point terms. A learned potential proposed the structures, r²SCAN+rVV10 converged them, and any other method is a single point on those. Where 17 saddles from the same search were set against experiments, mostly for small molecules on silicon and metals, r²SCAN+rVV10's energy from the gas was off by 0.38 eV on average (70% of their mean size), and too low in 16. Against seven measured activation energies of eliminations from silanes, halodisilanes and germanes in the gas, r²SCAN+rVV10 with zero-point terms was off by 0.18 eV on average (8%), and missed our mark on the changes between like reactions (0.28 eV off, or about 100% of their mean size). On those molecules ωB97M-V (7%) and CCSD(T) (5%) met our marks. The highest step of one atom's removal didn't predict the measured activation energies of eight whole etches of Si and SiO₂, and missed our mark. Three of those, all by halogens or their atoms, had a stage for which no path to a stable product was found, and the other five were off by 0.8 eV on average (about 80%). These checks, and any counts of repeated searches, are from calculations in our DFT code, another code. The quickest 26 of 28 steps that were searched afresh in both codes had the same sort of outcome, though in one a search found only a part of the path. Their r²SCAN+rVV10 barriers and other energies differed by a mean 0.018 eV (under 2%), and by at most 0.05 eV but for two reaction energies (0.13 and 0.28 eV), whose searches probably found different products. The other 2 weren't compared. RPBE has no dispersion term, so can put a state that dispersion binds, as it does a large adsorbed molecule, far too high. The methods' agreement is therefore also counted without it. A value “on a cluster” is a hybrid's on the slab, corrected to the named method on a cluster that is cut from it, and so isn't independent of that hybrid's."], "members": [{"member": "-2", "note": "Its own record lists a doubt.", "r²SCAN+rVV10": -0.39, "HSE06-D3(BJ)": -0.32, "rev-vdW-DF2": -0.34, "RPBE": -0.04, "ωB97M-V on a cluster": -0.34}, {"member": "2", "note": "Its own record lists a doubt.", "r²SCAN+rVV10": -0.4, "HSE06-D3(BJ)": -0.33, "rev-vdW-DF2": -0.36, "RPBE": -0.09, "ωB97M-V on a cluster": -0.35}], "agreement": {"margin": 0.03, "all methods but RPBE and ωB97M-V on a cluster": {"on_each_member's_sign": {"agree": 2, "disagree": 0}, "on_each_pair's_order": {"agree": 0, "disagree": 0, "too_close_to_tell": 1}}, "all methods": {"on_each_member's_sign": {"agree": 2, "disagree": 0}, "on_each_pair's_order": {"agree": 0, "disagree": 0, "too_close_to_tell": 1}}, "HSE06-D3(BJ) against r²SCAN+rVV10": {"on_each_member's_sign": {"agree": 2, "disagree": 0}, "on_each_pair's_order": {"agree": 0, "disagree": 0, "too_close_to_tell": 1}, "mean_difference": 0.07, "mean_absolute_difference_as_percent_of_the_mean_size": 17.7, "mean_absolute_difference_in_changes_between_members_as_percent_of_their_mean_size": null}, "rev-vdW-DF2 against r²SCAN+rVV10": {"on_each_member's_sign": {"agree": 2, "disagree": 0}, "on_each_pair's_order": {"agree": 0, "disagree": 0, "too_close_to_tell": 1}, "mean_difference": 0.045, "mean_absolute_difference_as_percent_of_the_mean_size": 11.4, "mean_absolute_difference_in_changes_between_members_as_percent_of_their_mean_size": null}, "RPBE against r²SCAN+rVV10": {"on_each_member's_sign": {"agree": 2, "disagree": 0}, "on_each_pair's_order": {"agree": 0, "disagree": 0, "too_close_to_tell": 1}, "mean_difference": 0.33, "mean_absolute_difference_as_percent_of_the_mean_size": 83.5, "mean_absolute_difference_in_changes_between_members_as_percent_of_their_mean_size": null}, "ωB97M-V on a cluster against r²SCAN+rVV10": {"on_each_member's_sign": {"agree": 2, "disagree": 0}, "on_each_pair's_order": {"agree": 0, "disagree": 0, "too_close_to_tell": 1}, "mean_difference": 0.05, "mean_absolute_difference_as_percent_of_the_mean_size": 12.7, "mean_absolute_difference_in_changes_between_members_as_percent_of_their_mean_size": null}}}, {"quantity": "the reaction energy, in eV", "methods_and_checks": ["Plane-wave PAW DFT on slabs in VASP 6.6.1, with no zero-point terms. A learned potential proposed the structures, r²SCAN+rVV10 converged them, and any other method is a single point on those. Where 17 saddles from the same search were set against experiments, mostly for small molecules on silicon and metals, r²SCAN+rVV10's energy from the gas was off by 0.38 eV on average (70% of their mean size), and too low in 16. Against seven measured activation energies of eliminations from silanes, halodisilanes and germanes in the gas, r²SCAN+rVV10 with zero-point terms was off by 0.18 eV on average (8%), and missed our mark on the changes between like reactions (0.28 eV off, or about 100% of their mean size). On those molecules ωB97M-V (7%) and CCSD(T) (5%) met our marks. The highest step of one atom's removal didn't predict the measured activation energies of eight whole etches of Si and SiO₂, and missed our mark. Three of those, all by halogens or their atoms, had a stage for which no path to a stable product was found, and the other five were off by 0.8 eV on average (about 80%). These checks, and any counts of repeated searches, are from calculations in our DFT code, another code. The quickest 26 of 28 steps that were searched afresh in both codes had the same sort of outcome, though in one a search found only a part of the path. Their r²SCAN+rVV10 barriers and other energies differed by a mean 0.018 eV (under 2%), and by at most 0.05 eV but for two reaction energies (0.13 and 0.28 eV), whose searches probably found different products. The other 2 weren't compared. RPBE has no dispersion term, so can put a state that dispersion binds, as it does a large adsorbed molecule, far too high. The methods' agreement is therefore also counted without it. A value “on a cluster” is a hybrid's on the slab, corrected to the named method on a cluster that is cut from it, and so isn't independent of that hybrid's."], "members": [{"member": "-2", "note": "Its own record lists a doubt.", "r²SCAN+rVV10": -0.79, "HSE06-D3(BJ)": -0.56, "rev-vdW-DF2": -0.67, "RPBE": -0.28, "ωB97M-V on a cluster": -0.76}, {"member": "2", "note": "Its own record lists a doubt.", "r²SCAN+rVV10": -0.96, "HSE06-D3(BJ)": -0.74, "rev-vdW-DF2": -0.8, "RPBE": -0.43, "ωB97M-V on a cluster": -0.96}], "agreement": {"margin": 0.03, "all methods but RPBE and ωB97M-V on a cluster": {"on_each_member's_sign": {"agree": 2, "disagree": 0}, "on_each_pair's_order": {"agree": 1, "disagree": 0}}, "all methods": {"on_each_member's_sign": {"agree": 2, "disagree": 0}, "on_each_pair's_order": {"agree": 1, "disagree": 0}}, "HSE06-D3(BJ) against r²SCAN+rVV10": {"on_each_member's_sign": {"agree": 2, "disagree": 0}, "on_each_pair's_order": {"agree": 1, "disagree": 0}, "mean_difference": 0.225, "mean_absolute_difference_as_percent_of_the_mean_size": 25.7, "mean_absolute_difference_in_changes_between_members_as_percent_of_their_mean_size": 5.9}, "rev-vdW-DF2 against r²SCAN+rVV10": {"on_each_member's_sign": {"agree": 2, "disagree": 0}, "on_each_pair's_order": {"agree": 1, "disagree": 0}, "mean_difference": 0.14, "mean_absolute_difference_as_percent_of_the_mean_size": 16.0, "mean_absolute_difference_in_changes_between_members_as_percent_of_their_mean_size": 23.5}, "RPBE against r²SCAN+rVV10": {"on_each_member's_sign": {"agree": 2, "disagree": 0}, "on_each_pair's_order": {"agree": 1, "disagree": 0}, "mean_difference": 0.52, "mean_absolute_difference_as_percent_of_the_mean_size": 59.4, "mean_absolute_difference_in_changes_between_members_as_percent_of_their_mean_size": 11.8}, "ωB97M-V on a cluster against r²SCAN+rVV10": {"on_each_member's_sign": {"agree": 2, "disagree": 0}, "on_each_pair's_order": {"agree": 1, "disagree": 0}, "mean_difference": 0.015, "mean_absolute_difference_as_percent_of_the_mean_size": 1.7, "mean_absolute_difference_in_changes_between_members_as_percent_of_their_mean_size": 17.6}}}]}